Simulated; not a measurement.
{"formula": "Ba7Sr2", "space_group": "P-31m", "property": "magnetic moments under pressure", "method": {"name": "r²SCAN, from cells of slightly less and more volume with the shape and atoms relaxed, at 0 K", "program": "dft", "known_error": "In our tests of r²SCAN on three strongly magnetic metals, the net moment's fall with pressure was within 12% of the measured one in two of them, but three times too small in YFe₂, and in 29 crystals whose d ln m/d ln V was 1 or more, another meta-GGA found no magnetic order in half, and typically differed by a factor of two in the rest."}, "caution": "Some of these results are doubtful; see the notes after them.", "structure": {"cell": {"a": 7.909, "c": 10.976}, "sites": [["Ba", "1a", 0, 0, 0], ["Ba", "6k", 0.3373, 0, 0.3287], ["Sr", "2c", "1/3", "2/3", 0]], "relaxed_in": "r²SCAN", "starting_structure": "a calculated one from the Alexandria database"}, "values": {"log_moment_slope_with_log_volume": null, "hydrostatic_bulk_modulus_GPa": null}, "ground_state": {"method": "r²SCAN", "program": "dft", "energy_above_hull_meV_per_atom": 13, "magnetic_order": "antiferromagnetic", "kind_of_order_is_decided_in_this_method": false}, "notes_on_the_results": {"notes": ["The moments end in another state, even with no strain, so the numbers that follow may be far off, and don't count as results. With 2% less and more volume (steps of 0.02 in ln V), and the shape and atoms relaxed, in the same magnetic order, the pressure changes by +0.18 and −0.17 GPa, which is a bulk modulus of 8.7 GPa. Each 1% of volume changes a by 0.33% and c by 0.35%. The integral of the spin density's size, which is 0.66 μB per atom, changes by −0.41% when squeezed and by +0.39% when stretched, so d ln m/d ln V is 0.20.", "Its elastic constants didn't settle whether the structure is mechanically stable, and these results are for it with its symmetry kept.", "The remaining notes are on the crystal's structure and ground state.", "The magnetic order is undecided, since the lowest states are too close to rank with confidence. Only some starts reach its moments, and DFT often gives such a metal moments that the real one lacks, so this one's may not be real."]}, "run_times": {"this_property": ["r²SCAN relaxation in a fixed cell, 5 runs (18 atoms, 96 k-points, spin-polarised): from 62 s (1 step) to 2.0 min (2 steps) on 16 vCPUs (AMD EPYC), summing to 7.5 min."]}}